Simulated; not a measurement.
{"formula": "RbAgTe", "space_group": "P6_3/mmc", "property": "Bader charges", "method": {"name": "r²SCAN+rVV10, with Bader's analysis of the density", "program": "our DFT code", "known_error": "In our tests on over 100 crystals, our DFT code's and VASP's mean charges of an element differed by 0.01 e in the median, and by about 0.3 e at most, in perchlorates, where our DFT code's match a calculation with all the electrons."}, "notes": ["A Bader charge is not an oxidation state: in a salt it's usually smaller, and in an alloy it also counts how the atoms share the space.", "Our own script averages the atoms' charges, and gives any maximum of the density on a bond between two like atoms of a non-metal or metalloid to those atoms.", "The values leave out spin–orbit coupling.", "The remaining notes are on the crystal's structure and ground state.", "r²SCAN+rVV10 puts Cu's and Ag's filled d levels too high, so such a compound's gap is typically 0.6 to 1.1 eV too narrow, and can close.", "With spin–orbit coupling a gap in r²SCAN+rVV10 is usually too narrow, so it needn't be nearer the real one than the gap without."], "structure": {"cell": {"a": 4.796, "c": 10.058}, "sites": [["Rb", "2a", 0, 0, 0], ["Ag", "2c", "1/3", "2/3", 0.25], ["Te", "2d", "1/3", "2/3", 0.75]], "relaxed_in": "r²SCAN+rVV10", "starting_structure": "a calculated one from the Open Quantum Materials Database"}, "values": {"mean_charges_e": {"Rb": 0.77, "Ag": 0.0, "Te": -0.78}, "mean_basin_volumes_Å3": {"Rb": 28.2, "Ag": 27.9, "Te": 44.0}}, "ground_state": {"method": "r²SCAN+rVV10", "program": "our DFT code", "energy_above_hull_meV_per_atom": 0, "magnetic_order": "none"}, "run_times": {"this_property": ["Our DFT code, r²SCAN+rVV10 single point with Bader charges (6 atoms, 256 k-points): 28 s on 4 vCPUs (Intel Xeon)."]}}